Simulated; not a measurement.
{"formula": "SmMoO4F", "space_group": "P2_1/c", "property": "relaxed structure and formation energy", "method": {"name": "r²SCAN", "program": "our DFT code", "known_error": "On compounds of trivalent lanthanides with 4f in the core in our tests, it missed measured volumes by 1.5% and five formation enthalpies by 0.1 eV per atom on average. Its competing phases and elements may have used any of our builds. Put on one zero, their energies agreed within 0.13 meV per atom in nine of ten, but about one magnetic run in fifty ended in another state."}, "notes": ["A learned potential took the relaxation's first steps, and DFT finished it. No distortion of lower symmetry was looked for, except any that an order of spins or orbitals brings, so the crystal may be unstable against one.", "The hull is built from a list of measured and predicted phases of these elements, in the same method. Most of those were relaxed by a learned potential and then loosely by DFT, which in a few left the potential's cell as it was.", "A label such as O1 counts that element's sites, in the structure's order.", "Our list of phases has no other structure of this formula, so none was compared.", "Sm is calculated as trivalent, with its 4f electrons held in the core, so their moment and levels are left out. Its PAW file is pslibrary's, regenerated with an added f projector that was set by agreement with VASP.", "Holding 4f in the core leaves false steps in formation energy from one lanthanide to the next. In our tests against measurement, and relative to La₂O₃, the sesquioxides in plain r²SCAN are bound too weakly by 0.4 eV for each Pr, 0.25 for Nd and 0.1 for Sm, and too strongly by up to 0.1 for Tb to Er and 0.2 for Tm. Gd's and Lu's, with 4f in the valence, are 0.15 and 0.2 too weak on that scale. The steps are smaller in alloys. The energy above the hull mostly cancels these steps. A frozen 4f shell overstates the lanthanides' contraction. In our r²SCAN tests against measured cells, insulators' volumes were typically 2% too large with Pr or Nd and 1 to 2% too small with Dy to Tm, against 0.5% too large with Y, La or Lu. Sm's empty 4f level may really lie below the conduction band, and narrow the gap.", "The gap in r²SCAN is usually too narrow, unless a real 4f level lies inside it."], "structure": {"cell": {"a": 5.283, "b": 12.489, "c": 6.785, "beta": 112.85}, "sites": [["Sm", "4e", 0.1384, 0.0529, 0.2994], ["Mo", "4e", 0.4219, 0.1425, 0.8699], ["O", "4e", 0.1955, 0.0666, 0.9597], ["O", "4e", 0.2686, 0.653, 0.4127], ["O", "4e", 0.3081, 0.227, 0.2923], ["O", "4e", 0.4918, 0.0693, 0.6666], ["F", "4e", 0.0487, 0.5988, 0.9622]], "relaxed_in": "r²SCAN", "before_relaxation": {"source": "a calculated one from the Materials Project", "space_group": "P2_1/c", "cell": {"a": 5.353, "b": 12.644, "c": 6.868, "beta": 112.76}, "sites": [["Sm", "4e", 0.1383, 0.0527, 0.2996], ["Mo", "4e", 0.4225, 0.1427, 0.87], ["O", "4e", 0.195, 0.0662, 0.9599], ["O", "4e", 0.2661, 0.6527, 0.4127], ["O", "4e", 0.3075, 0.226, 0.2941], ["O", "4e", 0.4921, 0.0693, 0.6651], ["F", "4e", 0.0517, 0.5976, 0.9653]]}}, "values": {"formation_energy_eV_per_atom": -3.06, "energy_above_hull_meV_per_atom": 1, "band_gap_eV": 4.24, "gap_is_direct": false, "least_direct_gap_eV": 4.35, "density_g_per_cm3": 5.3, "volume_Å3_per_atom": 14.73, "magnetic_order_without_4f_moments": "none", "dimensions_of_bonding": 3, "is_polar": false, "nearest_neighbours_Å": {"Mo–O": 1.73, "Sm–F": 2.27}, "neighbours": {"Sm": "2 F at 2.27 and 2.33 Å and 6 O at 2.36 to 2.47 Å", "Mo": "4 O (1 at 1.73, 1 at 1.75 and 2 at 1.81 Å) and 1 F at 2.68 Å [MoO₄ tetrahedron, angles 106 to 113°]", "O1 and O4": "1 Mo at 1.81 Å and 2 Sm at 2.42 to 2.47 Å", "O2 and O3": "1 Mo at 1.73 to 1.75 Å and 1 Sm at 2.36 to 2.42 Å", "F": "2 Sm at 2.27 and 2.33 Å (111° apart) and 1 Mo at 2.68 Å"}, "shortest_distances_of_other_pairs_Å": {"Sm–Mo": 3.66, "Sm–Sm": 3.79, "Mo–Mo": 3.92}, "lowest_mixture_of_other_formulas": [{"formula": "Sm2Mo3O12", "space_group": "C2/c", "share_of_atoms": 0.809, "formation_energy_eV_per_atom": -2.724, "structure_is_from": "the Materials Project"}, {"formula": "SmF3", "space_group": "Pnma", "share_of_atoms": 0.191, "formation_energy_eV_per_atom": -4.491, "structure_is_from": "the Materials Project"}], "energy_above_that_mixture_meV_per_atom": 1}, "notes_on_the_results": {"notes": ["Through its 6 O and 2 F, Sm shares edges with 3 Sm and 2 Mo, and corners with 4 Mo. Through its 4 O and 1 F, Mo shares edges with 2 Sm, and corners with 4 Sm.", "The formation energy is relative to rhombohedral Sm, bcc Mo, O₂ molecules and F₂ molecules.", "The relaxed crystal is itself among the listed phases, one from the Materials Project, and the Materials Project or the COD lists a sample in its space group.", "No moments survive from a start with parallel spins.", "The band gap is indirect, from the zone-boundary point k = (0.5, 0, 0) to the zone-boundary point k = (0, 0.5, 0.5). The least direct gap lies at a point near k = (0.08, 0.06, −0.5). Here k is in the reciprocal axes of the conventional cell."]}, "run_times": {"relaxation_and_ground_state": ["The learned potential PET-OMat, first guess at the structure, which DFT may not use (28 atoms): 9 s on 4 vCPUs (Intel Xeon).", "Our DFT code, r²SCAN single point, 2 runs (28 atoms): 17 s (96 k-points) and 21 s (24 k-points, spin-polarised) on 16 vCPUs.", "Our DFT code, r²SCAN relaxation (28 atoms, 24 k-points, 6 steps): 13 s on 16 vCPUs (AMD EPYC).", "Our DFT code, r²SCAN single point with band energies, 2 runs (28 atoms, 24 k-points): 11 s (bands at 34 k-points) and 18 s (bands at 78 k-points) on 16 vCPUs (AMD EPYC).", "Together these used 22 vCPU-minutes."]}}